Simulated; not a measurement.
{"formula": "Ba4Bi3F17", "space_group": "P1", "property": "effective masses", "method": {"name": "r²SCAN without spin–orbit coupling or phonons, as the bare bands' conductivity masses, averaged over each edge's carriers at 300 K", "program": "The DFT code and BoltzTraP2 26.3.1"}, "notes": ["A carrier's mass is the harmonic mean over directions.", "The distance to the next band is the least at one k-point, among the states within 0.1 eV of the edge.", "A density-of-states mass gives the effective density of states at 300 K, and can lie under the conductivity mass where a band isn't parabolic.", "Spin–orbit coupling on its heavy atoms can change the masses markedly.", "Values are capped at 50 mₑ. A heavier mass is only rough, and the interpolation's noise can make it far too light.", "Coordinates of k are in the reciprocal axes of the conventional cell.", "The remaining notes are on the crystal's structure and ground state.", "Without spin–orbit coupling, the gap in r²SCAN of a compound of Pb, Bi or Po can be far wider than the real one, as it is in PbTe and Bi₂Te₃.", "With spin–orbit coupling a gap in r²SCAN is usually too narrow, so it needn't be nearer the real one than the gap without."], "caution": "Some of these results are doubtful; see the notes after them.", "values": {"electron_mass_mₑ": 16, "electron_masses_by_direction_mₑ": {"at 3° from c": 8.3, "at 4° from the normal to the bc plane": 20, "at 10° from the normal to the ac plane": "over 50"}, "electron_density_of_states_mass_mₑ": 7.9, "effective_density_of_conduction_states_at_300_K_per_cm3": 5.6e+20, "conduction_bottom_at": "zone-boundary point k = (0.5, 0, 0)", "distance_to_the_next_conduction_band_eV": 0.18, "hole_mass_mₑ": 7.9, "hole_masses_by_direction_mₑ": {"at 7° from a": 5.1, "at 6° from [01−1]": 7.2, "at 12° from [1−1−1]": 21}, "hole_density_of_states_mass_mₑ": 8.1, "effective_density_of_valence_states_at_300_K_per_cm3": 5.8e+20, "valence_top_at": "zone-boundary point k = (0.5, 0, 0)", "distance_to_the_next_valence_band_eV": 0.01}, "structure": {"cell": {"a": 9.43, "b": 9.477, "c": 9.53, "alpha": 72.69, "beta": 72.76, "gamma": 72.93}, "sites": [["Ba", "1a", 0, 0, 0], ["Ba", "1a", 0.0394, 0.6259, 0.791], ["Ba", "1a", 0.1968, 0.9508, 0.3683], ["Ba", "1a", 0.2467, 0.5773, 0.1722], ["Ba", "1a", 0.3677, 0.2018, 0.9396], ["Ba", "1a", 0.4191, 0.8372, 0.7455], ["Ba", "1a", 0.5709, 0.1577, 0.3276], ["Ba", "1a", 0.6165, 0.7824, 0.1115], ["Bi", "1a", 0.1219, 0.2722, 0.5979], ["Bi", "1a", 0.4618, 0.5055, 0.5209], ["Bi", "1a", 0.6911, 0.425, 0.8978], ["Bi", "1a", 0.7808, 0.0663, 0.671], ["Bi", "1a", 0.8422, 0.7349, 0.4421], ["Bi", "1a", 0.9254, 0.3511, 0.2187], ["F", "1a", 0.0396, 0.0467, 0.6725], ["F", "1a", 0.0479, 0.8139, 0.2694], ["F", "1a", 0.0506, 0.5437, 0.5105], ["F", "1a", 0.0977, 0.1521, 0.1317], ["F", "1a", 0.1226, 0.2832, 0.3431], ["F", "1a", 0.1315, 0.4352, 0.0371], ["F", "1a", 0.171, 0.7472, 0.9208], ["F", "1a", 0.2314, 0.1038, 0.7955], ["F", "1a", 0.2624, 0.4039, 0.7012], ["F", "1a", 0.288, 0.7154, 0.6022], ["F", "1a", 0.3127, 0.8894, 0.0546], ["F", "1a", 0.3294, 0.0623, 0.5109], ["F", "1a", 0.3506, 0.3845, 0.413], ["F", "1a", 0.3827, 0.6791, 0.3189], ["F", "1a", 0.4477, 0.0321, 0.1936], ["F", "1a", 0.4831, 0.346, 0.0776], ["F", "1a", 0.5055, 0.4837, 0.7663], ["F", "1a", 0.5211, 0.6265, 0.9786], ["F", "1a", 0.5655, 0.2349, 0.6089], ["F", "1a", 0.573, 0.9713, 0.8394], ["F", "1a", 0.6019, 0.6942, 0.4552], ["F", "1a", 0.6511, 0.4371, 0.3142], ["F", "1a", 0.6645, 0.9348, 0.5453], ["F", "1a", 0.7065, 0.174, 0.8752], ["F", "1a", 0.7568, 0.6334, 0.7144], ["F", "1a", 0.7626, 0.9102, 0.233], ["F", "1a", 0.7983, 0.244, 0.1051], ["F", "1a", 0.8152, 0.535, 0.0157], ["F", "1a", 0.8529, 0.8692, 0.8865], ["F", "1a", 0.8638, 0.3084, 0.5902], ["F", "1a", 0.8667, 0.1338, 0.3947], ["F", "1a", 0.914, 0.5937, 0.2555], ["F", "1a", 0.9549, 0.8435, 0.5646], ["F", "1a", 0.9722, 0.3331, 0.8182]], "relaxed_in": "r²SCAN", "starting_structure": "a calculated one from the Materials Project"}, "ground_state": {"method": "r²SCAN", "program": "dft", "energy_above_hull_meV_per_atom": 0, "magnetic_order": "none"}, "notes_on_the_results": {"notes": ["Electrons, whose edge lies at the zone-boundary point k = (0.5, 0, 0): 8.26 mₑ at 3° from c, 20.5 at 4° from the normal to the bc plane and 61 at 10° from the normal to the ac plane, with a harmonic mean of 16.1. Their density-of-states mass, with all bands and valleys, is 7.90 mₑ. At the edge's own wavevector, the next band lies 0.29 eV higher. Among the states within 0.1 eV of the edge, that vertical distance falls to about 0.18 eV.", "The remaining notes are on the crystal's structure and ground state.", "The ground state's band edges weren't searched for again with spin–orbit coupling, so its gap with that may be too wide."], "on_the_method": {"known_error": "We have no test on bands as narrow as its electrons' and holes', whose masses depend strongly on the functional, and whose real carriers often hop as small polarons."}}, "run_times": {"this_property": ["r²SCAN single point with band energies, 4 runs (48 atoms, 12 k-points): from 53 s (bands at 42 k-points) to 6.2 min (bands at 320 k-points) on 16 vCPUs (AMD EPYC), summing to 16 min.", "BoltzTraP2, band interpolation and Boltzmann transport (48 atoms, 10 bands, 290 irreducible k-points): 4 s on 4 vCPUs (AMD EPYC).", "Together these used 4.2 vCPU-hours."]}}